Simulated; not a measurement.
{"title": "A matched pair for the selective deposition of TiN: TiBr₄, with BuSH as the inhibitor, on TiN(100) and on SiO₂", "precursor": "TiBr₄ [titanium tetrabromide]", "inhibitor": "BuSH [butanethiol]", "series": ["Selective deposition: TiBr₄ [titanium tetrabromide], after BuSH [butanethiol], on two surfaces. The first is each member in turn, and the second is amorphous SiO₂ with 4.1 OH per nm²", "Selective deposition: each precursor, after BuSH [butanethiol], on two surfaces. The first is bare TiN(100), and the second is amorphous SiO₂ with 4.1 OH per nm²"], "method": "Plane-wave PAW DFT, on periodic slabs. Learned potentials quenched any glass and proposed the poses and paths, and r²SCAN+rVV10 refined the lowest, so it gives the structures, bond lengths and charges. The other functionals' energies are single points on those structures, with hybrids only where the slab has a gap. A lower pose or path may exist, and only a few sorts of first reaction were searched. On a layer those were up to three sorts at what is left of the surface, and one attack on the inhibitor.", "known_errors": "Such calculations failed our test of whether they predict a measured selectivity. A kinetic rule, which we fixed beforehand, turned their energies into a call of growth on one surface, on the other, or with no selectivity. It was right for 22 of 50 published cases (44%), where always saying “no selectivity” is right for 25. Of the 25 selective cases it got 6 and had 3 backwards, and it called 9 of the other 25 selective. Where all the functionals agreed it was right for 19 of 38. On 24 further cases it got 11, as does that same guess. This tests the slabs, the energies and that rule together, and says nothing of any one energy's accuracy. The simpler comparisons of rates that are given here weren't tested themselves, and neither they nor the methods' agreement should be read as a forecast of whether or where a film grows. Each surface is one small, ideal patch, which is taken to stay as it is. A rate is that of the most reactive site that was found, however scarce, so a face with few such sites can seem as reactive as one with many. Steps, grain boundaries, dirt, later reactions, the precursor's decomposition in the gas and the growth of nuclei are left out, so a ratio of first steps' rates isn't a film's selectivity. This method's transition states missed our check against measurements: r²SCAN+rVV10 put 18 of 19, mostly of small molecules on silicon and metals, lower against the gas than experiments do, and was off by 0.38 eV on average (76% of their mean size, or 3.7 decades in a rate at 250 °C), and rev-vdW-DF2 by 0.30 eV (59%). A second check judged r²SCAN+rVV10's mean errors by pass marks that we fixed beforehand. Its measurements are mostly of small molecules, and its desorptions mostly of weakly bound ones, near 200 K. The 55 free-energy barriers to desorption from metals were 22% off, mostly too high, which passes, but is no better than guessing one value for all (rev-vdW-DF2 was 30% off, mostly too low, and misses). Without Au and Ag r²SCAN+rVV10's error is 32%, which would miss. The 31 on bare oxides and graphite were 18% off, which passes (rev-vdW-DF2 was 29% off, and misses). The 20 prefactors of desorption were 1.5 decades off, mostly too high, which only just passes, but is no better than guessing one value for all. The 16 free-energy barriers to a first reaction on metals were 26% off, mostly too low, which misses (rev-vdW-DF2 was 26% off, mostly too low, and misses). The 14 free-energy barriers to a layer's decomposition on metals were 51% off, mostly too high, which misses, and is no better than guessing one value for all (rev-vdW-DF2 was 50% off, and misses). The worst was four times too high, in a perfect layer that left its fragments no free site, and 3 more layers gave no value. The 10 chances that a precursor reacts at a collision were 4.2 decades off, too high in 8, which misses, and is no better than guessing one value for all (rev-vdW-DF2 was 4.0 decades off, too high in 8, and misses). About half of those references are our estimates from the dose that saturates a face, whereas the calculation is for its best site. The 12 chances that H₂ or CH₄ reacts at a collision with a metal were 1.6 decades off, too high in 12, which passes (rev-vdW-DF2 was 1.0 decades off, too high in 10, and passes). The 43 full layers' densities were 27% off, which misses. On metals the outcome was right for 42 of 43 molecules that react on heating, and 18 of 27 that leave whole, which misses. Another 5 of its slowest cases hadn't ended. No rate was checked for a precursor of Mo, Ru or Hf, on a native oxide, or for any precursor on a layer. The SiO₂ slab isn't in its lowest form. The values here count from the slab as it was prepared, unless they say otherwise.", "definitions": "Energies are electronic ones, in eV, with no zero-point term. A binding energy, a top and a reaction energy count from the surface and the molecule apart, and are negative where they lie lower. A reaction's top is its highest saddle, or what stands in for one, and its products may lie higher still. Its barrier is that top above the whole molecule's bound state, as it's given. No barrier was searched between that state and the gas or a path's start, so the desorption barrier is taken as the binding's size. A reaction's values are those of the site where its path was followed, and its product may lie lower at another. A table of the fastest reaction's rates takes each method's own fastest at each temperature. But on a layer each reaction's way in from the gas was followed too, and gives the top where it's the harder step. A layer's loss counts from the intact layer, with any co-reactant apart. It's that of one of the better-held molecules, so a weaker one may go sooner, and the last ones later. A method that has no value for it is given r²SCAN+rVV10's in the fates. Those and the uptakes are a freshly dosed layer's, before any co-reactant. A star marks what is bound to the surface, and ·H a molecule or ligand that has taken up a hydrogen.", "rates": {"about": "Rates are by transition-state theory, from each named method's energies on r²SCAN+rVV10's structures, with a value for each temperature. The spread is the range of the methods' logarithms. rev-vdW-DF2 and optB88-vdW are close kin, so their agreement shows little. Gases are ideal, with their translation, rigid rotation, symmetry number and spin. Calculated vibrations are r²SCAN+rVV10's harmonic ones, of the whole molecule and of the surface's light atoms that it engages. A small imaginary one counts as real, and any under 50 cm⁻¹ is raised to that. Vibrations from the clean face are r²SCAN+rVV10's harmonic ones for the same sort of state without the inhibitor, so they leave out any entropy that crowding takes. Estimated vibrations come from a rule of ours, which turns a gas's rigid motions into soft vibrations and is fitted to calculated ones, so their prefactors are only typical ones. On 919 calculated states, most of them outside that fit, it misses the free energy's thermal part by 12% on average (about 13-fold in a rate at 280 °C), and by far more with bulky ligands, so it's shifted to match a like calculated state where there is one. Every site is taken to cover 0.2 nm², to match the calculated one, to ignore its neighbours and to trap each molecule that strikes it while it's empty. Desorption follows from that by detailed balance. “At once” marks a constant over kT/h, about 10¹³ s⁻¹, where this theory fails and no spread is given. A reaction's rate is how fast an unreacted site is converted for good, if that were its only reaction. A product can fall back until its by-product leaves, or until a further step uses it up, which is assumed to take a second. Only the time that a site spends unreacted is counted, so a rate can exceed that step's. A layer's group that leaves as a molecule counts as lost only once it's in the gas. An H atom that splits off an arriving molecule on a metal is assumed not to return. The rate includes the wait for a molecule, so it can't exceed the collisions, and methods that all reach that limit may still differ on the barrier. Tunnelling, other conformers and a weakly bound molecule's free gliding are left out, so the spread isn't the whole error. These are single steps on an ideal face, and not rates of growth.", "celsius": [250, 400, 550], "pressures_Pa": {"precursor": 10, "inhibitor": 100}}, "surfaces": {"TiN(100)": {"is": "bare TiN(100)", "work_function_eV": {"r²SCAN+rVV10": 2.79}}, "SiO₂": {"is": "amorphous SiO₂ with 4.1 OH per nm²", "note": "This is one patch of 1.5 nm² of one glass, whose sites differ from each other and from other patches'. It has strained small rings, and hollows about 5 Å deep.", "its_form_here": "These are the values of another form of the surface, 0.02 eV below the prepared one in r²SCAN+rVV10, to which it relaxed once a molecule was taken off.", "slab's_band_edges_from_the_vacuum_eV": {"r²SCAN+rVV10": {"highest_filled": -7.92, "lowest_empty": -1.74}, "HSE06-D3(BJ)": {"highest_filled": -8.86, "lowest_empty": -1.55}}}}, "precursor_on_the_clean_surfaces": {"TiN(100)": {"cell": "1.16 nm², 104 atoms before the gas, 3×3 k-points and 510 eV", "whole_molecule": {"held_by": "1 bond between its Ti and the face's N and 4 bonds between its Br and the face's Ti", "shortest_distances_Å": {"its Ti to the face's N": 1.96, "its Br to the face's Ti": 2.66}, "its_most_stretched_bond": "Ti–Br, by 9%", "bader_charge_of_the_bound_molecule_e": -0.92, "binding_energy_eV": {"r²SCAN+rVV10": -4.35, "rev-vdW-DF2": -3.79, "optB88-vdW": -3.95, "spread": "0.56 eV (13%)"}, "vibrations": "calculated", "desorption": {"log10_prefactor_per_second_at_400_C": 18.0, "log10_rate_constant_per_second": {"r²SCAN+rVV10": [-22.5, -13.5, -7.7], "rev-vdW-DF2": [-17.1, -9.3, -4.3], "optB88-vdW": [-18.7, -10.5]}}}, "fastest_reaction_by_r²SCAN+rVV10_at_400_C": {"equation": "TiBr₄ → TiBr₃* + Br*", "doubts": ["Some of these results are doubtful; see the notes after them."], "sort": "scission of its Ti–Br bond", "lengths_at_its_top_Å": {"Ti–Br, parting": 3.96}, "bader_charge_of_the_gas's_atoms_at_its_end_e": -1.05, "reaction_energy_eV": {"r²SCAN+rVV10": -3.52, "rev-vdW-DF2": -2.87, "optB88-vdW": -3.08, "spread": "0.65 eV (18%)"}, "vibrations": "calculated", "log10_prefactor_per_second_at_400_C": 13.3, "notes_on_the_results": {"doubts": ["By r²SCAN+rVV10 at 400 °C its product mostly falls back, so its rate rests on the assumed further step, and would be higher if that is quicker."]}}}}, "inhibitor_on_the_clean_surfaces": {"TiN(100)": {"cell": "1.16 nm², 104 atoms before the gas, 3×3 k-points and 510 eV", "whole_molecule": {"held_by": "1 bond between its S and the face's Ti", "shortest_distances_Å": {"its S to the face's Ti": 2.68}, "bader_charge_of_the_bound_molecule_e": -0.04, "binding_energy_eV": {"r²SCAN+rVV10": -1.06, "rev-vdW-DF2": -0.93, "optB88-vdW": -1.07, "spread": "0.14 eV (13%)"}, "vibrations": "calculated", "desorption": {"log10_prefactor_per_second_at_400_C": 17.3, "log10_rate_constant_per_second": {"r²SCAN+rVV10": [8.3, 10.3, 11.6], "rev-vdW-DF2": [9.6, 11.3, 12.4], "optB88-vdW": [8.2, 10.3, 11.5], "spread": [1.4, 1.0, 0.9]}}}, "fastest_reaction_by_r²SCAN+rVV10_at_400_C": {"equation": "BuSH → SBu* + H*, by S–H scission, with the H going to the face's N", "doubts": ["Some of these results are doubtful; see the notes after them."], "sort": "scission of its S–H bond at the face's N", "lengths_at_its_top_Å": {"S–H, parting": 1.55, "H–N, forming": 1.45}, "bader_charge_of_the_gas's_atoms_at_its_end_e": -0.27, "vibrations": "calculated and estimated", "log10_prefactor_per_second_at_400_C": 13.5, "notes_on_the_results": {"doubts": ["By r²SCAN+rVV10 at 400 °C its H could return within a second, so its rate holds only if that H is carried off."]}}, "other_reactions": [{"equation": "BuSH → SBu* + H*, by S–H scission, on the face's metal atoms"}, {"equation": "BuSH → SH* + C₄H₉*", "notes_on_the_results": {"doubts": ["At 400 °C its product mostly falls back."]}}]}, "SiO₂": {"cell": "1.45 nm², 101 atoms before the gas, 1×1 k-points and 540 eV", "whole_molecule": {"shortest_distances_Å": {"its S to the face's H": 2.17}, "bader_charge_of_the_bound_molecule_e": 0.09, "binding_energy_eV": {"r²SCAN+rVV10": -0.94, "rev-vdW-DF2": -0.9, "optB88-vdW": -1.14, "HSE06-D3(BJ)": -1.03, "ωB97M-V": -0.94, "spread": "0.24 eV (26%)"}, "vibrations": "calculated", "desorption": {"log10_prefactor_per_second_at_400_C": 17.2, "log10_rate_constant_per_second": {"r²SCAN+rVV10": [9.5, 11.2, 12.3], "rev-vdW-DF2": [9.9, 11.6, 12.6], "optB88-vdW": [7.5, 9.7, 11.1], "HSE06-D3(BJ)": [8.6, 10.6, 11.8], "ωB97M-V": [9.5, 11.3, 12.3], "spread": [2.4, 1.9, 1.5]}}}, "fastest_reaction_by_r²SCAN+rVV10_at_400_C": {"equation": "OH* + BuSH → SBu* + H₂O", "sort": "condensation of its S–H with the face's O–H group", "lengths_at_its_top_Å": {"S–H, parting": 1.68, "Si–O, parting": 1.74, "H–O, forming": 1.16, "Si–S, forming": 2.47}, "desorption_barrier_of_the_by_product_eV": {"r²SCAN+rVV10": 0.2, "rev-vdW-DF2": 0.06, "optB88-vdW": 0.13, "HSE06-D3(BJ)": 0.06, "ωB97M-V": 0.17, "spread": "0.14 eV (70%)"}, "vibrations": "calculated", "log10_prefactor_per_second_at_400_C": 11.9}, "other_reactions": [{"equation": "BuSH → SBu* + H*, by S–H scission, opening one of the face's Si–O bonds", "notes_on_the_results": {"doubts": ["At 400 °C its product mostly falls back.", "A path with a saddle 0.12 eV lower was passed over, for its poorer product or its other stages."]}}]}}, "inhibitor_layers": {"TiN(100)": {"form": "a layer of C₄H₉S from BuSH, held by S–Ti bonds (BuSH → C₄H₉S* + ½ H₂)", "doubts": ["Some of these results are doubtful; see the notes after them."], "molecules_in_the_cell": 10, "molecules_per_nm2": 5.6, "height_Å": 7.6, "bonds_to_the_face": {"S–Ti": {"for_each_molecule": 1.8, "mean_Å": 2.59}}, "share_of_the_face_hidden_from_above": 1.0, "widest_opening_from_above_Å": 0.1, "widest_opening_with_one_missing_Å": 0.3, "energy_of_adding_the_first_eV": {"r²SCAN+rVV10": -1.57, "rev-vdW-DF2": -1.33, "optB88-vdW": -1.49, "spread": "0.24 eV (15%)"}, "loss_by_heat": {"equation": "C₄H₉S* → C₄H₉* + S*", "doubts": ["Like thiolates on this face pass their alkyl to a neighbour's S, over far lower tops. No such path was calculated here, so the layer may go sooner than this.", "Some of these results are doubtful; see the notes after them."], "reaction_energy_eV": {"r²SCAN+rVV10": 2.25, "rev-vdW-DF2": 2.47, "optB88-vdW": 2.38, "spread": "0.22 eV (10%)"}, "vibrations": "calculated and estimated", "notes_on_the_results": {"doubts": ["By r²SCAN+rVV10 at 400 °C its product mostly falls back, so its rate of crossing is an upper limit on its decomposing by this path.", "A stretch of its way has no located saddle, and a higher one may lie there.", "In C₄H₉S* → C₄H₉* + S* nothing was followed to the gas. Its products lie where the path ended, which may be far above their lowest places. So the molecule may decompose nearly as fast as it crosses that top.", "The layer is crowded, in that its weakest molecule gains up to 0.6 eV less than a lone one in r²SCAN+rVV10. Any one molecule's loss can relieve that, so a fast loss may only thin the layer."]}}, "notes_on_the_results": {"doubts": ["The program warned of the cell with 8 molecules (density in vacuum).", "The program warned of the cell with 10 molecules (density in vacuum).", "The program warned of the cell with 11 molecules (density in vacuum)."]}}, "SiO₂": {"form": "a layer of C₄H₉S from BuSH, held by S–Si bonds, in place of some of the face's OH (BuSH + OH* → C₄H₉S* + H₂O)", "molecules_in_the_cell": 5, "molecules_per_nm2": 3.4, "height_Å": 3.5, "bonds_to_the_face": {"S–Si": {"for_each_molecule": 1.0, "mean_Å": 2.11}}, "share_of_the_face_hidden_from_above": 0.94, "widest_opening_from_above_Å": 1.6, "widest_opening_with_one_missing_Å": 2.4, "face's_protons_left_in_the_cell": {"O–H": 1}, "energy_of_adding_the_first_eV": {"r²SCAN+rVV10": 0.24, "rev-vdW-DF2": 0.19, "optB88-vdW": 0.06, "HSE06-D3(BJ)": 0.06, "ωB97M-V": 0.2, "spread": "0.18 eV (75%)"}, "notes_on_the_results": {"doubts": ["By r²SCAN+rVV10 this form wouldn't be taken up in 100 s at 100 Pa and then stay for a second, between 100 and 300 °C, so the layer may not form.", "At 200 °C, with the inhibitor at 100 Pa and what it gives off at 0.1 Pa, this layer's free energy is about 1.7 eV a cell above that of the clean face, by r²SCAN+rVV10 and a lone molecule's thermal terms. So it would fill only with more of the inhibitor, or less of that gas."]}}}, "precursor_on_a_full_layer": {"TiN(100)": {"cell": "1.78 nm², with 300 atoms in the slab and its layer, 2×2 k-points and a cutoff of 510 eV", "not_searched": ["The products of scission of its Ti–Br bond didn't keep their bonds as DFT relaxed them."], "whole_molecule": {"held_by": "no bond or hydrogen bond, going by distances", "shortest_distances_Å": {"its Ti to an inhibitor's H": 3.15}, "height_of_its_Ti_above_the_undisturbed_layer's_highest_heavy_atom_Å": 3.7, "bader_charge_of_the_bound_molecule_e": -0.18, "binding_energy_eV": {"r²SCAN+rVV10": -0.41, "rev-vdW-DF2": -0.35, "optB88-vdW": -0.51, "spread": "0.16 eV (39%)"}, "vibrations": "estimated", "desorption": {"log10_rate_constant_per_second": {"r²SCAN+rVV10": ["at once", "at once", "at once"], "rev-vdW-DF2": ["at once", "at once", "at once"], "optB88-vdW": ["at once", "at once", "at once"]}}}, "notes_on_the_results": {"doubts": ["The search met a form of the layer that lies 0.61 eV below the one that it was given, and its energies count from that."]}}, "SiO₂": "It wasn't calculated, since this layer isn't shown to stay at any of these temperatures, by any of the methods."}, "precursor_on_a_layer_with_one_molecule_missing": {"TiN(100)": {"cell": "1.78 nm², with 286 atoms in the slab and its layer, 2×2 k-points and a cutoff of 510 eV", "whole_molecule": {"held_by": "no bond or hydrogen bond, going by distances", "shortest_distances_Å": {"its Br to an inhibitor's H": 2.98}, "height_of_its_Ti_above_the_undisturbed_layer's_highest_heavy_atom_Å": 2.6, "bader_charge_of_the_bound_molecule_e": -0.19, "binding_energy_eV": {"r²SCAN+rVV10": -0.49, "rev-vdW-DF2": -0.42, "optB88-vdW": -0.61, "spread": "0.19 eV (39%)"}, "vibrations": "estimated", "desorption": {"log10_rate_constant_per_second": {"r²SCAN+rVV10": ["at once", "at once", "at once"], "rev-vdW-DF2": ["at once", "at once", "at once"], "optB88-vdW": [12.2, "at once", "at once"]}}}, "fastest_reaction_by_r²SCAN+rVV10_at_400_C": {"doubts": ["Some of these results are doubtful; see the notes after them."], "sort": "scission of its Ti–Br bond", "lengths_at_its_top_Å": {"Ti–Br, parting": 3.24}, "reaction_energy_eV": {"r²SCAN+rVV10": -0.71, "rev-vdW-DF2": -0.27, "optB88-vdW": -0.45, "spread": "0.44 eV (62%)"}, "vibrations": "from the clean face and estimated", "log10_prefactor_per_second_at_400_C": 12.0, "notes_on_the_results": {"doubts": ["By r²SCAN+rVV10 at 400 °C its product mostly falls back, so its rate rests on the assumed further step, and would be higher if that is quicker.", "Its saddle wasn't followed down to the reactants and the products.", "The search met a form of the layer that lies 0.19 eV below the one that it was given, and its energies count from that.", "The search moved inhibitors by up to 1.5 Å across the face, and the energies include that. No barrier to those moves was calculated, so the layer may block more than this shows.", "Other bonds changed too, or an inhibitor was pushed up, and the energies include that."]}}, "notes_on_the_results": {"doubts": ["The search met a form of the layer that lies 0.19 eV below the one that it was given, and its energies count from that."]}}, "SiO₂": "It wasn't calculated, since this layer isn't shown to stay at any of these temperatures, by any of the methods."}, "comparison": {"about": "These are calculated steps on ideal slabs, and no forecast of whether or where a film grows, even where the methods agree. A rule that we built on such steps called 22 of 50 published cases of selective deposition rightly (44%), where always saying “no selectivity” gets 25. What follows comes from the same states as the rates above. The precursor's uptake is how often an empty site gains it for at least a second. Where the bound molecule stays that long, every collision is assumed to count, less any that a calculated saddle before that state turns back. Otherwise it's the collisions times the chance of its likeliest reaction that leaves its central atom there. It has a range where a product can fall back or carry that atom off, or where the whole molecule, if it ignored its neighbours, would fill most sites but leaves within a second, as the further step that uses that state up takes a second or no time. Where r²SCAN+rVV10 has a by-product leave within that second, its calculated exit is the further step, and gives no range. By our own criterion the inhibitor stays where a lone molecule takes the layer's form within 100 s at 100 Pa, and then can't return to the gas within a second. A form that loses an H to a metal, or an acidic one to a bare metallic nitride's N or a metal's adsorbed O (whose hop to the metal is assumed), stays instead unless it's over 0.2 eV uphill in free energy, with that H adsorbed or gone as H₂ at 0.1 Pa, and always where we lack the H's energy. The layer is then taken to be complete, unless heat removes one of its molecules, or takes one over the top of a scission on a metal (other than a β hydrogen's), within a second, which may only thin it, and the precursor then has no rate. Nor has it where a form that wouldn't last crosses such a top, or loses one of two fragments other than H, sooner than it returns to the gas. Otherwise, where no form stays the surface is taken to be clean, though a few molecules may still break there, and where only another form does, whose layer wasn't calculated, the precursor has no rate. A layer is full by our own cut-off on what a further molecule gains, and a missing molecule's site is as it was before the inhibitor came. Further bonds, cross-links and reactions of a molecule's leftover ligands are left out, and only a few sorts of loss were searched. A form that has given off a by-product is assumed not to return, though on a hydroxylated oxide it might, by taking a neighbouring OH's proton.", "the_inhibitor's_fate": {"TiN(100)": {"note": "These leave out a possible way of decomposing, which wasn't searched.", "r²SCAN+rVV10": ["stays", "stays", "stays unless it decomposes"], "rev-vdW-DF2": ["stays", "stays", "stays unless it decomposes"], "optB88-vdW": ["stays", "stays", "stays unless it decomposes"]}, "SiO₂": {"r²SCAN+rVV10": ["reacts too slowly to stay", "reacts too slowly to stay", "reacts too slowly to stay"], "rev-vdW-DF2": ["reacts too slowly to stay", "reacts too slowly to stay", "reacts too slowly to stay"], "optB88-vdW": ["reacts too slowly to stay", "reacts too slowly to stay", "reacts too slowly to stay"], "HSE06-D3(BJ)": ["reacts too slowly to stay", "reacts too slowly to stay", "reacts too slowly to stay"], "ωB97M-V": ["reacts too slowly to stay", "reacts too slowly to stay", "reacts too slowly to stay"]}}, "log10_of_the_precursor's_uptake_on_TiN(100)_over_that_on_SiO₂": {"without the inhibitor": {"r²SCAN+rVV10": [2.7, 3.2, 3.4], "rev-vdW-DF2": [4.0, 4.2, 4.2], "optB88-vdW": [2.7, 3.1, 3.4], "spread": [1.3, 1.1, 0.8]}}, "at_400_C": {"the inhibitor": "By r²SCAN+rVV10, on TiN(100) the inhibitor stays, and on SiO₂ it reacts too slowly to stay. On TiN(100) the layer's form lasts only if the H that it loses is carried off. On TiN(100) the layer may decompose far sooner than calculated, by a scission that wasn't searched. On TiN(100) no rate is given for the layer's loss by NH₃. The film's own surface is like TiN(100), so in this model further doses of the inhibitor would fare on the film as they do there.", "without the inhibitor": "By r²SCAN+rVV10, on TiN(100) the precursor binds by 4.3 eV and stays, and is assumed to be taken up at every collision, which is an upper limit, as any barrier on its way in is left out. On SiO₂ the precursor is taken up by reacting (O–H* + TiBr₄ → O–TiBr₃* + HBr), at about 10^1 s⁻¹. On SiO₂ part of that reaction's way has no calculated top, so the rate may be too high. On SiO₂ that reaction may have an easier way than the one that is given, so the rate may be too low. Its calculated uptake is at least tenfold faster on TiN(100) by all 3 methods. It's over 1 s⁻¹ on both by r²SCAN+rVV10 and optB88-vdW."}}}